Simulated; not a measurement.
{"formula": "Eu3WO6(BO3)", "space_group": "P6_3", "property": "orbital make-up of the electronic states", "method": {"name": "r²SCAN, with Löwdin's projections of the states", "program": "our DFT code", "known_error": "In our tests on 61 crystals, our DFT code and VASP agreed within 0.05 eV on a centre and 1 point on a share nine times in ten, but another choice of orbitals often changes a share by 10 to 60% of itself, and typically moves a centre by 0.1 eV, or by 0.3 for an early metal's d and 0.7 for a metal's p."}, "notes": ["Our DFT code projects the states on free atoms' orbitals, made orthogonal by Löwdin's method, and our own script averages over energy, so counts and shares are approximate.", "A shell's centre is the mean energy of the middle 80% of its filled states, over all its element's atoms, and its marks are the means around their 10% and 90% points. Its count includes its share of the bonds, so a formally empty shell has one too.", "What a shell has below the lowest energy that is counted, as in the 2s bands of N, O and F, is left out, so its count can be short.", "Energies are from the valence-band top, and states are counted down to −12 eV. A shell may have gaps between its marks, so its centre is a mean and needn't be a level. Weight in a distant band can pull a mark far out, and the centre too.", "The shares of the highest filled and the lowest empty state are means over any states that are degenerate with them. Those within 0.3 eV can differ, since a flatter band nearby can outweigh that state.", "The rest of the states lies in shells that aren't named, such as most elements' outer s, or in no orbital, as between the atoms. Most metals' empty p shells aren't projected on, so their neighbours' counts and shares take in part of that weight.", "The d shell of Eu is wide enough to take in part of the neighbours' states, so its weight in the filled states can be too high.", "These states are calculated without spin–orbit coupling, which would split Eu 4f and W 5d.", "The remaining notes are on the crystal's structure and ground state.", "r²SCAN puts Eu's filled 4f levels too high, which narrows the gap of a compound of divalent Eu or closes it, and its volume can be 5% too small. It also binds trivalent Eu too weakly, by about 0.6 eV for each Eu atom beyond its usual error, in our test against measurement.", "Beside the open 4f shell of trivalent Ce, Eu or Yb, the gap in r²SCAN usually opens at the 4f levels, and was 4 to 8 times too narrow in our tests on five oxides.", "r²SCAN can choose the wrong magnetic order, or give one to a crystal that really has none."], "caution": "The crystal's structure or ground state is in some doubt; see the notes after the results.", "structure": {"cell": {"a": 8.576, "c": 5.391}, "sites": [["Eu", "6c", 0.087, 0.365, 0], ["W", "2b", "1/3", "2/3", 0.5245], ["B", "2a", 0, 0, 0.1513], ["O", "6c", 0.0494, 0.1793, 0.6441], ["O", "6c", 0.1431, 0.6293, 0.7533], ["O", "6c", 0.176, 0.693, 0.3026]], "relaxed_in": "r²SCAN", "starting_structure": "a calculated one from the Materials Project"}, "values": {"filled_shells": {"Eu 5d": {"electrons_per_atom": 1.1, "centre_eV": -3.21, "lower_mark_eV": -5.2, "upper_mark_eV": -1.1}, "Eu 4f": {"electrons_per_atom": 6.2, "centre_eV": -0.95, "lower_mark_eV": -1.8, "upper_mark_eV": -0.3}, "W 5d": {"electrons_per_atom": 3.0, "centre_eV": -4.72, "lower_mark_eV": -5.2, "upper_mark_eV": -3.1}, "B 2p": {"electrons_per_atom": 1.0, "centre_eV": -4.35, "lower_mark_eV": -5.4, "upper_mark_eV": -2.5}, "O 2p": {"electrons_per_atom": 4.8, "centre_eV": -2.58, "lower_mark_eV": -5.0, "upper_mark_eV": -0.8}}, "shares_within_0.3_eV_of_the_valence_band_top_percent": {"Eu 4f": 59, "O 2p": 37, "Eu 5d": 2, "the rest": 2}, "shares_within_0.3_eV_of_the_conduction_band_bottom_percent": {"Eu 4f": 86, "O 2p": 11, "Eu 5d": 1, "the rest": 2}, "shares_of_the_highest_filled_state_percent": {"O 2p": 57, "Eu 4f": 38, "Eu 5d": 2, "the rest": 2}, "shares_of_the_lowest_empty_state_percent": {"Eu 4f": 94, "O 2p": 3, "W 5d": 1, "the rest": 2}, "other_spins_edge_below_the_valence_band_top_eV": 0.41, "other_spins_edge_above_the_conduction_band_bottom_eV": 2.73, "top_and_bottom_have_opposite_spins": false}, "ground_state": {"method": "r²SCAN", "program": "our DFT code", "energy_above_hull_meV_per_atom": 14, "magnetic_order": "ferromagnetic", "kind_of_order_is_decided_in_this_method": false}, "notes_on_the_results": {"notes": ["The remaining notes are on the crystal's structure and ground state.", "Its Eu has a moment of about 6 μB, which marks it as trivalent, or nearly so. The real trivalent ion has no moment in its ground state, since its orbital moment, which is left out here, cancels its spin. r²SCAN also puts its one empty majority-spin 4f level at or just above the Fermi level, which closes any real gap or makes it far too narrow.", "The magnetic order is undecided, since the lowest states are too close to rank with confidence."]}, "run_times": {"this_property": ["Our DFT code, r²SCAN single point with density of states (28 atoms, 96 k-points, 704-point k-mesh for the density of states, spin-polarised): 3.8 min on 16 vCPUs (AMD EPYC)."]}}